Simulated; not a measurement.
{"formula": "Sr3VO6", "space_group": "Cmc2_1", "property": "electric field gradients and quadrupole couplings", "method": {"name": "r²SCAN", "program": "dft", "known_error": "In our tests on 74 crystals, none a known magnet or with a U, 83 quadrupole couplings lay typically 10% from the measured ones, but small ones can be far off, and in four salts with nearly degenerate d orbitals Fe's Mössbauer splittings were mostly 1.6 to 3 times too large."}, "notes": ["The gradients are for atoms at rest. Vzz is the tensor's principal value of largest size. A coupling is the size of eQVzz/h, for the isotope's tabulated quadrupole moment Q (Stone, IAEA, INDC(NDS)-0833, 2021). A site's number counts its element's sites in the structure's order.", "The remaining notes are on the crystal's structure and ground state.", "Where the moments lie on non-metals, the gap in r²SCAN can be far narrower than a hybrid functional's.", "r²SCAN can choose the wrong magnetic order, or give one to a crystal that really has none."], "caution": "The crystal's structure or ground state is in some doubt; see the notes after the results.", "values": {"sites": {"Sr1": {"Vzz_1e21_V_per_m2": 2.67, "asymmetry": 0.26, "isotope": "87Sr", "quadrupole_coupling_size_MHz": 19.7, "highest_NQR_line_MHz": 3.26}, "Sr2": {"Vzz_1e21_V_per_m2": -10.8, "asymmetry": 0.54, "isotope": "87Sr", "quadrupole_coupling_size_MHz": 79.6, "highest_NQR_line_MHz": 12.9}, "V": {"Vzz_1e21_V_per_m2": -3.07, "asymmetry": 0.1, "Vzz_axis": "towards a neighbouring O", "isotope": "51V", "quadrupole_coupling_size_MHz": 3.86, "highest_NQR_line_MHz": 0.827}, "O1": {"Vzz_1e21_V_per_m2": 1.54, "asymmetry": 0.06, "isotope": "17O", "quadrupole_coupling_size_MHz": 0.956, "highest_NQR_line_MHz": 0.287}, "O2": {"Vzz_1e21_V_per_m2": 1.09, "asymmetry": 0.21, "isotope": "17O", "quadrupole_coupling_size_MHz": 0.674, "highest_NQR_line_MHz": 0.2}, "O3": {"Vzz_1e21_V_per_m2": 1.65, "asymmetry": 0.39, "isotope": "17O", "quadrupole_coupling_size_MHz": 1.02, "highest_NQR_line_MHz": 0.298}, "O4": {"Vzz_1e21_V_per_m2": 14.0, "asymmetry": 0.04, "isotope": "17O", "quadrupole_coupling_size_MHz": 8.67, "highest_NQR_line_MHz": 2.6}}}, "structure": {"cell": {"a": 9.893, "b": 12.388, "c": 5.439}, "sites": [["Sr", "4a", 0, 0.1039, 0], ["Sr", "8b", 0.1938, 0.3912, 0.0339], ["V", "4a", 0, 0.3047, 0.5765], ["O", "4a", 0, 0.2939, 0.2601], ["O", "4a", 0, 0.4353, 0.6798], ["O", "8b", 0.1382, 0.2445, 0.7071], ["O", "8b", 0.1626, 0.0091, 0.2682]], "relaxed_in": "r²SCAN", "starting_structure": "a calculated one from the Alexandria database"}, "ground_state": {"method": "r²SCAN", "program": "dft", "energy_above_hull_meV_per_atom": 79, "magnetic_order": "antiferromagnetic"}, "notes_on_the_results": {"notes": ["Among the atoms of V, Vzz lies along 2 different directions.", "By Löwdin's projections, V's d orbitals hold 3.30 electrons, and dxy + dx²−y² − (dxz + dyz)/2 − dz² is −0.02, with z along the axis of Vzz. These counts move charge from anions to cations, so they compare only between sites with like neighbours, and to about 0.03 electron. A positive imbalance makes Vzz more positive, but uneven p orbitals, which aren't counted, often outweigh it.", "The gradients are those of the magnetic state, whose order, uneven filling of the orbitals or slight distortion can give a site a gradient or an asymmetry that the structure's symmetry forbids. Where it makes a site's atoms differ, the largest is given. Vzz runs from −3.07 to −2.78 at V, from +2.46 to +2.67 at Sr1, from −10.8 to −7.1 at Sr2, from +1.47 to +1.54 at O1, from +0.90 to +1.09 at O2 and from +13.5 to +14.0 at O4. An NQR line leaves out the hyperfine field of that order, which would split it.", "The remaining notes are on the crystal's structure and ground state.", "In its magnetic order, a distortion strains the crystal by up to 0.4% and shifts atoms by up to 0.08 Å, which is averaged out in the structure that is given."]}, "run_times": {"this_property": ["r²SCAN single point with electric field gradients (40 atoms, 192 k-points, spin-polarised): 3.5 min on 16 vCPUs (AMD EPYC).", "r²SCAN single point (40 atoms, 192 k-points, spin-polarised): 6.1 min on 16 vCPUs (AMD EPYC).", "Together these used 2.6 vCPU-hours."]}}